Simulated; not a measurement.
{"material": "amorphous Ge₃₄Se₃₀Te₂₆S₁₀", "nominal_atomic_percent": {"Ge": 34.0, "S": 10.0, "Se": 30.0, "Te": 26.0}, "how_its_cells_were_made": "A learned potential (a NEP) cooled 6 melts of about 100 atoms (starting temperature 1200 K) at 0.7 K/ps, under 0.3 GPa, and another, PET-MAD, annealed them. VASP, in r²SCAN+rVV10 without spin, then relaxed each glass's atoms and volume at 0 K. The melts were cooled under a load, which was chosen to bring six trial glasses near their measured densities. So fast a quench leaves more disorder than a real glass has, and the composition may really crystallise or unmix.", "cells": 6, "density": {"method": "The volume that VASP's r²SCAN+rVV10 gave after the learned potential's quench.", "known_error": "It was about 4% under the measured density in 32 chalcogenide glasses and films.", "g_per_cm3": 4.57}, "thermal_conductivity": {"method": "Calculated by the harmonic theory of Allen and Feldman, in r²SCAN+rVV10 without spin, by our plane-wave PAW DFT code. That relaxed each cell's atoms again at its volume, to 0.003 eV/Å, and found its force constants by perturbation theory, at 300 eV and Γ. They were interpolated to 4×4×4 wavevectors, with the long-ranged forces of the Born charges. A mode's diffusivity sums its couplings to the others by the heat flux, and we gave that sum's delta function a Gaussian's standard deviation of 0.39 to 0.4 meV, which is four spacings of the lower half of the modes. The modes have Bose–Einstein statistics, and the structure is frozen at every temperature. Anharmonicity, the long free paths of sound waves, any electrons' heat and a film's interfaces are left out.", "known_error": "It usually reads low, and it failed its check on changes. For about 35 chalcogenide glasses and films at room temperature, it gave a median of about 0.75 of the measured value, and 0.6 to 1.15 for eight in ten. Most bulk selenides read about 0.7, as did Ge₂Sb₂Te₅, the best-measured film, while one laboratory's films and two Te-rich glasses mostly read high. It followed the changes among bulk Ge–Ga–Se glasses, but among like tellurides it did worse than assuming none. Other temperatures are unchecked, and many such glasses soften or crystallise below 600 K.", "numerical_tests": "In tests on about ten chalcogenide cells, another k-point moved the value at 300 K by up to 4%, and the recommended 500 eV by about 1% at most. Leaving out the Born charges' forces lowered it by 2 to 6%. VASP's force constants, with our own sum, gave 7% more in one cell. Twice the atoms moved GeSe₂'s by −1 ± 3%.", "at_300_k_w_per_m_k": 0.143, "its_standard_error_over_the_cells": 0.003, "by_cell_at_300_k_w_per_m_k": {"1": 0.141, "2": 0.151, "3": 0.133, "4": 0.139, "5": 0.146, "6": 0.147}, "thermal_diffusivity_at_300_k_mm2_per_s": 0.112, "by_temperature_w_per_m_k": {"100 K": 0.13, "150 K": 0.137, "200 K": 0.14, "250 K": 0.142, "300 K": 0.143, "400 K": 0.144, "500 K": 0.144, "600 K": 0.145}}, "minimum_thermal_conductivity": {"method": "Cahill and Pohl's formula, for comparison, with the speeds of sound from Voigt's averages of VASP's r²SCAN+rVV10 elastic constants. For those a learned potential proposed how the ions follow a strain.", "known_error": "It reads high. For about 35 chalcogenides, the value at 300 K was a median 1.3 times the measured one, and 1.1 to 2.1 for eight in ten. Such cells' Young's moduli average about 14% under the measured ones, so the speeds are probably a little low.", "longitudinal_and_transverse_speeds_km_per_s": [2.41, 1.34], "at_300_k_w_per_m_k": 0.28, "at_high_temperature_w_per_m_k": 0.29}, "thermodynamics": {"method": "Our harmonic sums over the same r²SCAN+rVV10 modes of our DFT code, at constant volume.", "known_error": "They weren't checked against measurements. They leave out anharmonicity, expansion, the glass transition and the configurational entropy.", "heat_capacity_j_per_g_k": {"100 K": 0.204, "150 K": 0.242, "200 K": 0.262, "250 K": 0.272, "300 K": 0.278, "400 K": 0.285, "500 K": 0.288, "600 K": 0.29}, "vibrational_entropy_at_300_k_j_per_k_and_mole_of_atoms": 41.1, "zero_point_energy_mev_per_atom": 27.1}, "vibrations": {"method": "Our sums over the same harmonic r²SCAN+rVV10 modes and Allen–Feldman diffusivities of our DFT code, with the cells pooled. A participation ratio is 1 where all atoms share a mode's energy equally.", "known_error": "They weren't checked against measurements. In four cells of various glasses, VASP's wavenumbers agreed within about 5 cm⁻¹ (root mean square). So small a cell describes the lowest band poorly, and overstates a localised mode's participation ratio.", "columns": ["per cent of the modes", "their mean diffusivity in mm²/s", "per cent of the conductivity at 300 K", "their mean participation ratio at Γ", "per cent of the infrared intensity at Γ, by the Born charges of every cell"], "by_wavenumber_per_cm": {"0 to 50": [15.9, 0.3, 44.6, 0.4, 2.3], "50 to 100": [27.6, 0.153, 39.3, 0.43, 7.6], "100 to 150": [14.9, 0.061, 8.3, 0.27, 11.0], "150 to 200": [12.7, 0.03, 3.4, 0.15, 13.9], "200 to 250": [11.8, 0.022, 2.2, 0.11, 23.1], "250 to 300": [10.0, 0.021, 1.7, 0.1, 18.3], "300 to 350": [3.2, 0.012, 0.3, 0.04, 11.1], "350 to 400": [3.5, 0.008, 0.2, 0.03, 11.8], "400 to 450": [0.3, 0.001, 0.0, 0.02, 0.8], "450 to 500": [0.1, 0.0, 0.0, 0.02, 0.1]}}, "dielectric_response": {"method": "Perturbation theory in r²SCAN+rVV10 by our DFT code, on one shifted k-point, with the ions' part from the harmonic modes at Γ. One soft mode can dominate that part in a cell, so these are medians over every cell.", "known_error": "These weren't checked against measurements, and defect levels in a quenched cell's gap can inflate them. In 99 chalcogenide cells the electronic constant was a median 6% above that of a method in VASP, and the static one 9%. In cells 1, 2 and 6, the program warned that the k-points may be too few for this response.", "electronic_dielectric_constant": 9.5, "static_dielectric_constant": 14.9, "mean_born_charges_e": {"Ge": 2.28, "S": -1.85, "Se": -1.5, "Te": -0.53}}, "run_times": ["r²SCAN+rVV10 relaxation, perturbation theory with a field and Allen–Feldman sums in our DFT code, 6 runs (100 atoms): 925 to 1,118 s each on 16 vCPUs (AMD EPYC)."]}